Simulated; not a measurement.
{"formula": "TaGaAl2", "space_group": "I4/mmm", "property": "plasma frequency and Fermi velocity", "method": {"name": "r²SCAN", "program": "The DFT code and BoltzTraP2 26.3.1", "known_error": "In our tests on 28 metals, its plasma frequencies missed the measured ones by 13% in the median and were mostly too high, most of all in the magnets Fe and FeSn, at 1.7 and 2.6 times the measured."}, "notes": ["BoltzTraP2 interpolated the bands from 1881 irreducible k-points. The sums over the Fermi surface are at 300 K, without spin–orbit coupling. The plasma frequency is Drude's, unscreened. All electrons are taken to have one mean free path λ, which isn't calculated. Correlations that make electrons heavier are left out."], "values": {"plasma_frequency_eV": 2.22, "rms_fermi_velocity_1e5_m_per_s": 4.62, "resistivity_times_mean_free_path_1e-16_ohm_m2": 57.6, "lowest_plasma_frequency_eV": 1.93, "highest_plasma_frequency_eV": 2.36, "resistivity_times_mean_free_path_along_best_axis_1e-16_ohm_m2": 55.6, "resistivity_times_mean_free_path_along_worst_axis_1e-16_ohm_m2": 62.1}, "structure": {"cell": {"a": 3.815, "c": 8.59}, "sites": [["Ta", "2a", 0, 0, 0], ["Ga", "2b", 0, 0, 0.5], ["Al", "4d", 0, 0.5, 0.25]], "relaxed_in": "r²SCAN", "starting_structure": "a calculated one from the Open Quantum Materials Database"}, "ground_state": {"method": "r²SCAN", "program": "dft", "energy_above_hull_meV_per_atom": 0, "magnetic_order": "none"}, "notes_on_the_results": {"notes": ["The plasma frequency is 2.36 eV in the ab plane and 1.93 along c, with a root mean square of 2.22. On their own k-mesh, these sums have 0.14 states per eV and atom at the Fermi level.", "The resistivity times λ is 55.6 × 10⁻¹⁶ Ω m² in the ab plane and 62.1 along c, with a harmonic mean of 57.6."]}, "run_times": {"this_property": ["r²SCAN single point with band energies, 6 runs (4 atoms, 800 k-points): from 8 s (bands at 320 k-points) to 18 s (bands at 301 k-points) on 4 vCPUs (AMD EPYC), summing to 79 s.", "r²SCAN single point with band energies (4 atoms, 800 k-points, bands at 1,881 k-points): 12 s on 16 vCPUs (AMD EPYC).", "BoltzTraP2, band interpolation and Boltzmann transport, 4 runs (4 atoms, 2 bands): from 5 s (301 irreducible k-points) to 30 s (1,881 irreducible k-points) on 4 vCPUs (AMD EPYC), summing to 53 s.", "Together these used 12 vCPU-minutes."]}}